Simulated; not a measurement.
{"formula": "NbNi6Zn", "space_group": "P4/mmm", "property": "magnetic ground state among collinear orders", "method": {"name": "r²SCAN", "program": "dft", "known_error": "On metals of V to Ni other than oxides and halides in our tests, it told rightly whether a magnet has a net moment or is an antiferromagnet in 82 of 96, made strong magnets' net moments 14% too large on average, and gave moments to 13 of 22 that have no magnetic order. Its competing phases and elements may have used any of our builds. Put on one zero, their energies agreed within 0.13 meV per atom in nine of ten, but about one magnetic run in fifty ended in another state."}, "notes": ["The moments are spins alone, and a site's is that within a sphere whose radius is about 0.4 of its atom's shortest bond.", "A label such as Ni2 counts that element's sites, in the structure's order.", "Moments that are too large can reverse the polarisation's sign, as they do in iron.", "In our tests r²SCAN made most magnetic metals' net moments too large, a few by over half. A weak moment can be several times too large, and even a large one may not be real."], "caution": "Some of these results are doubtful; see the notes after them.", "structure": {"cell": {"a": 3.613, "c": 7.038}, "sites": [["Nb", "1a", 0, 0, 0], ["Ni", "1c", 0.5, 0.5, 0], ["Ni", "1d", 0.5, 0.5, 0.5], ["Ni", "4i", 0, 0.5, 0.2552], ["Zn", "1b", 0, 0, 0.5]], "relaxed_in": "r²SCAN", "starting_structure": "a calculated one from the Open Quantum Materials Database"}, "values": {"magnetic_order": "ferromagnetic", "kind_of_order_is_decided_in_this_method": true, "net_moment_μB_per_formula_unit": 0.51, "magnetisation_T": 0.065, "site_moments_μB": {"Nb": -0.05, "Ni2": 0.29, "Ni3": 0.09}, "spin_polarisation_at_fermi_level_percent": -77, "list_of_orders": [{"order": "parallel spins", "energy_meV_per_magnetic_atom": 0}, {"order": "spins opposed in none of the Ni2–Ni2 pairs at 3.61 Å and all at 7.05 Å", "energy_meV_per_magnetic_atom": 6.4}, {"order": "spins opposed in half of the Ni2–Ni2 pairs at 3.61 Å and none at 7.05 Å (0.2 μB on Ni)", "energy_meV_per_magnetic_atom": 10.1}, {"order": "no moments", "energy_meV_per_magnetic_atom": 15.8}]}, "ground_state": {"method": "r²SCAN", "program": "dft", "energy_above_hull_meV_per_atom": 0}, "notes_on_the_results": {"notes": ["By their coarse meshes of k-points, the list's energies can be several meV off.", "The polarisation is averaged over about 0.1 eV, and is negative since it favours the minority spin.", "DFT often gives a metal weak moments that the real one lacks, so this one's may not be real.", "This is the lowest state found from eight collinear starts. The list's distances and energies, per magnetic atom, are from rougher runs with fewer k-points, on the structure relaxed from parallel spins. With the full k-points, and relaxed only where that promised a gain, the best other state lies 6.9 meV per magnetic atom higher. The atoms that count as magnetic here are 1/6 of the Ni."]}}